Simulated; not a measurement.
{"formula": "BaAs", "space_group": "P-6m2", "property": "band gap", "method": {"name": "HSE06, without phonons or spin–orbit coupling, but for the values that name the coupling", "program": "dft", "known_error": "In our tests on 27 semiconductors to which it gave under 1 eV, HSE06 missed the measured gap by 0.2 eV on average."}, "structure": {"cell": {"a": 5.155, "c": 6.227}, "sites": [["Ba", "1a", 0, 0, 0], ["Ba", "1d", "1/3", "2/3", 0.5], ["As", "2i", "2/3", "1/3", 0.2093]], "relaxed_in": "r²SCAN+rVV10", "starting_structure": "a calculated one from the Alexandria database"}, "values": {"band_gap_eV": 0.88, "gap_type": "indirect", "valence_top_at": "M", "conduction_bottom_at": "A", "least_direct_gap_eV": 1.44, "least_direct_gap_at": "M", "band_gap_with_spin_orbit_eV": 0.88}, "ground_state": {"method": "r²SCAN+rVV10", "program": "dft", "energy_above_hull_meV_per_atom": 49, "band_gap_eV": 0.48, "magnetic_order": "none"}, "notes_on_the_results": {"notes": ["Spin–orbit coupling doesn't change the gap in r²SCAN on this structure, and so is taken not to change HSE06's.", "The remaining notes are on the crystal's structure and ground state.", "Another structure of this formula, one built by analogy with a form of SrAs, in space group P-62m, lies 48 meV per atom below the crystal."]}, "run_times": {"this_property": ["HSE06 single point with band energies (4 atoms, 135 k-points, bands at 4 k-points): 22 s on 16 vCPUs (Intel Xeon).", "r²SCAN single point, 2 runs (4 atoms): 9 s (294 k-points) and 10 s (100 k-points) on 4 vCPUs (Intel Xeon).", "r²SCAN single point with band energies, 3 runs (4 atoms, 180 k-points): from 12 s (bands at 10 k-points) to 20 s (bands at 105 k-points) on 4 vCPUs (Intel Xeon), summing to 48 s.", "r²SCAN+SOC single point with band energies (4 atoms, 135 k-points, with a search for the band edges over many further k-points): 10 s on 16 vCPUs (Intel Xeon).", "Together these used 13 vCPU-minutes.", "Of these, the runs added for a study of the band edges with spin–orbit coupling (methods run: r²SCAN, r²SCAN+SOC) used 7.1 vCPU-minutes.", "A calculation may also rest on runs that weren't added for it."]}}